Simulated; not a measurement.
{"formula": "Ag2Cu3F8", "space_group": "C2/m", "property": "effective masses", "method": {"name": "r²SCAN without spin–orbit coupling or phonons, as the bare bands' conductivity masses, averaged over each edge's carriers at 300 K", "program": "The DFT code and BoltzTraP2 26.3.1"}, "notes": ["A carrier's mass is the harmonic mean over directions.", "The distance to the next band is the least at one k-point, among the states within 0.1 eV of the edge.", "A density-of-states mass is that of one band with both spins which would hold as many carriers.", "The moments are held in their order, which a real crystal may have lost at 300 K. Another order, even of nearly the same energy, can halve or double a heavy mass.", "Values are capped at 50 mₑ. A heavier mass is only rough, and the interpolation's noise can make it far too light.", "Coordinates of k are in the reciprocal axes of the conventional cell.", "The remaining notes are on the crystal's structure and ground state.", "r²SCAN can choose the wrong magnetic order, or give one to a crystal that really has none."], "caution": "Some of these results are doubtful; see the notes after them.", "values": {"electron_mass_mₑ": 12, "electron_masses_by_direction_mₑ": {"along b": 6.7, "at 19° from [101]": 12, "at 14° from [10−1]": "over 50"}, "electron_density_of_states_mass_mₑ": 18, "effective_density_of_conduction_states_at_300_K_per_cm3": 1.9e+21, "conduction_bottom_at": "near k = (0, 0.25, 0.5)", "distance_to_the_next_conduction_band_of_its_spin_eV": 0.0, "distance_to_the_conduction_bottom_of_the_other_spin_eV": 1.08, "hole_mass_mₑ": 2.4, "hole_masses_by_direction_mₑ": {"at 19° from [10−1]": 1.0, "along b": 4.6, "at 14° from [101]": 26}, "hole_density_of_states_mass_mₑ": 2.7, "effective_density_of_valence_states_at_300_K_per_cm3": 1.1e+20, "valence_top_at": "zone-boundary point k = (1, 0, −0.5)", "distance_to_the_next_valence_band_of_its_spin_eV": 0.03, "distance_to_the_valence_top_of_the_other_spin_eV": 0.3}, "structure": {"cell": {"a": 10.595, "b": 5.865, "c": 5.762, "beta": 95.92}, "sites": [["Ag", "4i", 0.2774, 0, 0.9935], ["Cu", "2a", 0, 0, 0], ["Cu", "4h", 0, 0.2513, 0.5], ["F", "4i", 0.1025, 0, 0.6411], ["F", "4i", 0.3963, 0, 0.371], ["F", "8j", 0.0987, 0.2246, 0.1708]], "relaxed_in": "r²SCAN", "starting_structure": "a calculated one from the Alexandria database"}, "ground_state": {"method": "r²SCAN", "program": "dft", "energy_above_hull_meV_per_atom": 66, "magnetic_order": "ferromagnetic", "kind_of_order_is_decided_in_this_method": false}, "notes_on_the_results": {"notes": ["Electrons, whose edge lies at a point near k = (0, 0.25, 0.5): 6.70 mₑ along b, 11.7 at 19° from [101] and 160 at 14° from [10−1], with a harmonic mean of 12.4. Their density-of-states mass, that of one band with both spins which would hold as many carriers as all their valleys do, is 17.6 mₑ. At the edge's own wavevector, the next band of its spin lies 0.22 eV higher. Among the states within 0.1 eV of the edge, that vertical distance falls to zero. The other spin's edge lies about 1.08 eV higher.", "HSE06 puts the conduction bottom near k = (0.05, 0.41, 0.04), so the electrons' masses may differ from these.", "The gap of these bands, 0.79 eV, is well under HSE06's, 3.55, but HSE06 can overstate the gaps of such compounds, so either may be the nearer.", "The remaining notes are on the crystal's structure and ground state.", "The magnetic order is undecided, since the lowest states are too close to rank with confidence.", "The gap depends on the order: in r²SCAN and on the same k-points, another state, with opposed spins and no net moment, has a gap that is 0.10 eV wider.", "Without a U, the gap in r²SCAN of a compound with moments on an open d shell can be several times too narrow."], "on_the_method": {"known_error": "We have no test on magnets or on bands as narrow as its electrons', whose masses depend strongly on the functional, and whose real carriers often hop as small polarons."}}, "run_times": {"this_property": ["r²SCAN single point with band energies, 6 runs (13 atoms, 256 k-points, spin-polarised): from 12 s (bands at 86 k-points) to 38 s (bands at 320 k-points) on 16 vCPUs (AMD EPYC), summing to 2.7 min.", "BoltzTraP2, band interpolation and Boltzmann transport (13 atoms, 5 bands, 606 irreducible k-points): 9 s on 4 vCPUs (AMD EPYC).", "Together these used 44 vCPU-minutes."]}}